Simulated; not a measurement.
{"formula": "Ba4SbP2", "space_group": "I-42d", "property": "orbital make-up of the electronic states", "method": {"name": "r²SCAN+rVV10, with Löwdin's projections of the states", "program": "our DFT code", "known_error": "In our tests on 61 crystals, our DFT code and VASP agreed within 0.05 eV on a centre and 1 point on a share nine times in ten, but another choice of orbitals often changes a share by 10 to 60% of itself, and typically moves a centre by 0.1 eV, or by 0.3 for an early metal's d and 0.7 for a metal's p."}, "notes": ["Our DFT code projects the states on free atoms' orbitals, made orthogonal by Löwdin's method, and our own script averages over energy, so counts and shares are approximate.", "A shell's centre is the mean energy of the middle 80% of its filled states, over all its element's atoms, and its marks are the means around their 10% and 90% points. Its count includes its share of the bonds, so a formally empty shell has one too.", "Energies are from the Fermi level, and states are counted down to −17 eV. A shell may have gaps between its marks, so its centre is a mean and needn't be a level. Weight in a distant band can pull a mark far out, and the centre too.", "Densities of states are of both spins, and are converged to about 5%, except beside narrow peaks and in dips. Those at the Fermi level are averaged over about 0.1 eV, so beside a steep edge they take in its tail.", "The rest of the states lies in shells that aren't named, such as most elements' outer s, or in no orbital, as between the atoms. Most metals' empty p shells aren't projected on, so their neighbours' counts and shares take in part of that weight.", "The empty d shell of Ba is projected on for the shares, and not for the counts.", "The d shell of Ba is wide enough to take in part of the neighbours' states, so its weight at the Fermi level can be too high.", "These states are calculated without spin–orbit coupling, which would split Ba 5p and Sb 5p."], "caution": "The crystal's structure or ground state is in some doubt; see the notes after the results.", "structure": {"cell": {"a": 10, "c": 9.927}, "sites": [["Ba", "16e", 0.0737, 0.1728, 0.3136], ["Sb", "4a", 0, 0, 0], ["P", "8d", 0.3747, 0.25, 0.125]], "relaxed_in": "r²SCAN+rVV10", "starting_structure": "a calculated one from the Alexandria database"}, "values": {"filled_shells": {"Ba 5p": {"electrons_per_atom": 6.0, "centre_eV": -12.91, "lower_mark_eV": -13.4, "upper_mark_eV": -12.5}, "Sb 5s": {"electrons_per_atom": 1.8, "centre_eV": -7.67, "lower_mark_eV": -8.5, "upper_mark_eV": -7.5}, "Sb 5p": {"electrons_per_atom": 4.8, "centre_eV": -0.82, "lower_mark_eV": -1.9, "upper_mark_eV": -0.2}, "P 3p": {"electrons_per_atom": 4.8, "centre_eV": -0.74, "lower_mark_eV": -1.5, "upper_mark_eV": -0.2}}, "states_at_the_fermi_level_per_eV_per_atom": 1.0, "mean_states_per_eV_per_atom_in_ranges_from_the_fermi_level": {"−1.5 to 0 eV": 1.41, "−0.3 to 0 eV": 1.34, "0 to 0.3 eV": 0.47, "0 to 1.5 eV": 0.097}, "shares_at_the_fermi_level_percent": {"P 3p": 46, "Sb 5p": 31, "Ba 5d": 18, "the rest": 5}, "states_at_the_fermi_level_per_eV_per_atom_of_its_element": {"Ba 5d": 0.31, "Sb 5s": 0.01, "Sb 5p": 2.18, "P 3p": 1.62}}, "ground_state": {"method": "r²SCAN+rVV10", "program": "our DFT code", "energy_above_hull_meV_per_atom": 85, "magnetic_order": "ferromagnetic", "kind_of_order_is_decided_in_this_method": false}, "notes_on_the_results": {"notes": ["Within 1.5 eV of the Fermi level the density of states, per eV and atom and averaged over about 0.1 eV, is highest (2.04) at −0.80 eV. It stays above half of that from −1.08 to −0.03 eV. Unaveraged, it is under 0.002, as in a gap or a very light band, from about +0.48 to +1.63 eV.", "The remaining notes are on the crystal's structure and ground state.", "The magnetic order is undecided, since the lowest states are too close to rank with confidence. DFT often gives a metal weak moments that the real one lacks, so this one's may not be real.", "The moments vanish in a run with spin–orbit coupling, so the magnetic order that is given may exist only without it."]}, "run_times": {"this_property": ["Our DFT code, r²SCAN+rVV10 single point with density of states, 2 runs (14 atoms, 5×5×5 k-mesh, 10×10×10 k-mesh for the density of states, spin-polarised): 2.5 to 2.9 min each on 16 vCPUs (AMD EPYC).", "Of these, the runs added for the analysis of the shells (methods run: r²SCAN+rVV10) used 46 vCPU-minutes.", "Of these, the runs added for the analysis of the Fermi level (methods run: r²SCAN+rVV10) used 40 vCPU-minutes.", "A calculation may also rest on runs that weren't added for it."]}}